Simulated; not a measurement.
{"material": "amorphous SiO₂/largely crystalline HfO₂ with an oxide layer of 50% Dy and 50% Nd", "family": "dipole layers between amorphous silica and largely crystalline hafnia", "design": {"dopant": "Dy", "codopant": "Nd", "share": 50}, "added_cations_1e14_per_cm2": {"Dy": 3.63, "Nd": 3.63}, "method": "Learned potentials made this structure. NEP89 quenched the two films, and PET-MAD relaxed them, and then, with every mass set to 25 u, melted the middle of the stack at 5000 K, held it at 3200 K for 4.5 ps, cooled it to 1400 K in 9 ps and then to 100 K, and relaxed it. r²SCAN in our DFT code at 500 eV (PAW, Γ point, dipole correction) then relaxed it for up to 12 steps, towards 0.12 eV/Å. Atoms tagged 0 stayed where the potentials put them, and those tagged 2 moved as one body. The undoped stacks' and crystalline oxides' values were calculated beforehand in our DFT code, with the same PAW files. A threshold shift is the vacuum step of a blank, which is the same stack with a layer of HfO₂, less this stack's. The learned potential is poor for open 4f shells, so it melted Y in place of Dy, and only the DFT relaxation tells the two apart. There Dy is trivalent, with its 4f electrons held in the core, so their levels are left out of the gap. The learned potential is poor for open 4f shells, so it melted La in place of Nd, and only the DFT relaxation tells the two apart. There Nd is trivalent, with its 4f electrons held in the core, so their levels are left out of the gap.", "check_against_measurements": "This method missed its check: for six elements, differences between mean shifts were 0.32 V off, where 0.25 was allowed and predicting no change gives 0.44. That supports a large change's direction, and not its size. The other quantities are unchecked. Measured with Dy alone, in other stacks: about −0.25 V from a 1 nm cap, of which an unknown share reached the interface (Van Elshocht et al., Journal of Vacuum Science and Technology B 27, 209, 2009). No measured shift was compared for Nd.", "limits": "There is no silicon channel, gate metal or fixed charge, and the layer was put at the interface by hand. The potentials have no explicit long-range electrostatics. PET-MAD's energies favour large dipoles more than r²SCAN's do, so it probably exaggerates differences between layers. The slab's free faces can set its gap. The melt's height is fixed by an assumed volume for each oxide, which the added thickness mostly repeats.", "note": "This is one small glass. Its step scatters from glass to glass by 0.6 to 1.2 V, depending on the layer, so only the mean of many is a prediction. A state's shares are as our DFT code divides it among the atoms, and another division would give other shares.", "caution": "Some of these results are doubtful; see the notes after them.", "zero_of_the_shifts": "The blank only adds HfO₂ to HfO₂, which should shift nothing, yet its vacuum step lies 0.26 ± 0.05 V from that of the stack with no layer, for an unknown cause. So the zero of these shifts is unsure by about that much, and those from the blank were mostly more negative than the measured ones.", "threshold_shift_of_all_cells_V": {"mean": -0.592, "standard_error": 0.069, "cells": 128, "mean_from_the_stack_with_no_layer": -0.327}, "r2SCAN": {"vacuum_step_hafnia_less_silica_eV": -0.429, "slab_gap_eV": 4.102, "highest_filled_state_shares": {"O": 0.95, "Si": 0.0, "Hf": 0.05, "Dy": 0.0, "Nd": 0.0}, "lowest_empty_state_shares": {"O": 0.63, "Si": 0.09, "Hf": 0.05, "Dy": 0.07, "Nd": 0.16}, "threshold_shift_V": -0.96, "largest_force_left_eV_per_angstrom": 0.356, "dopants": {"Dy": {"effective_coordination_number": 5.61, "oxygen_bond_angstrom": 2.269, "share_of_its_oxygens_on_Si": 0.47, "share_of_its_oxygens_on_Hf": 0.53}, "Nd": {"effective_coordination_number": 4.92, "oxygen_bond_angstrom": 2.36, "share_of_its_oxygens_on_Si": 0.29, "share_of_its_oxygens_on_Hf": 0.59}}, "Si_O_Si_bridges": 42, "oxygens_on_one_Si": 12, "O_O_bonds": 0}, "structure_from_the_learned_potentials": {"cell_angstrom": [10.5, 10.5, 29.0], "elements": "O O O Si O O Si Si O O O O O O Si O O Si Si O O O Si O O Si Si Si Si O O O Si Si O O O O O O O O O Si O Si O O O O O O Si Si Si O Si O Si O Si O O Si O Si Si O O O O O O O Hf O O O Hf O O O Hf O O O O Hf Hf Hf O Hf Hf Hf O Hf Hf O Hf O Hf Hf O O O Hf Hf O O O O O Hf O O O Hf O O O Hf Hf O Hf O Hf Hf O O O O O O O O O Hf O O O O O O O O O Dy O O Dy O O O Nd Dy O Nd Dy Nd Nd O O O O", "tags": "00101011101100111000011000001111010101111000110011001100011111110000110021212221121112122211212111211121221221111212221222212111111222112222121211111111111111111111", "positions_angstrom": [[1.993, 1.491, 8.688], [4.124, 2.274, 7.291], [1.894, 9.199, 12.178], [9.264, 4.665, 5.766], [4.888, 5.21, 10.947], [5.684, 2.677, 5.259], [4.896, 9.875, 9.307], [3.842, 3.992, 10.925], [8.543, 8.919, 9.864], [8.797, 4.752, 7.321], [7.151, 6.718, 10.674], [0.944, 5.616, 9.381], [2.145, 7.383, 7.751], [10.11, 0.345, 8.443], [6.532, 5.227, 10.588], [10.185, 7.671, 12.436], [3.612, 3.524, 9.44], [0.971, 0.713, 7.68], [4.201, 2.12, 5.685], [4.209, 0.537, 5.323], [8.827, 8.846, 5.776], [4.14, 0.023, 12.352], [8.702, 10.328, 9.053], [0.707, 1.694, 6.397], [6.186, 9.282, 5.756], [2.077, 8.446, 6.518], [9.853, 7.606, 6.086], [4.667, 9.713, 6.144], [5.089, 1.22, 11.642], [4.038, 7.774, 12.152], [9.188, 2.242, 12.258], [7.135, 4.274, 11.707], [0.854, 7.152, 8.715], [9.344, 2.415, 10.664], [7.365, 2.613, 7.39], [4.277, 2.653, 11.775], [4.688, 10.034, 7.732], [3.518, 9.427, 10.066], [10.308, 5.175, 11.702], [0.784, 8.158, 10.004], [10.218, 10.171, 11.646], [10.065, 7.369, 7.712], [2.804, 2.816, 5.112], [7.881, 3.848, 8.308], [5.323, 0.777, 10.102], [7.144, 8.808, 16.047], [1.689, 9.894, 7.123], [1.978, 3.761, 7.389], [0.48, 2.983, 10.543], [6.679, 4.684, 9.037], [3.549, 8.567, 5.843], [7.71, 10.076, 7.779], [3.424, 9.155, 11.657], [0.874, 4.599, 10.666], [2.926, 2.761, 8.258], [8.186, 3.61, 5.093], [1.425, 3.113, 6.004], [5.965, 8.728, 9.591], [10.346, 6.129, 13.028], [7.415, 7.254, 15.746], [7.177, 8.333, 10.608], [8.486, 1.042, 10.146], [6.29, 1.32, 12.732], [0.435, 8.756, 11.493], [9.304, 6.249, 5.35], [7.235, 2.443, 5.768], [7.643, 9.903, 6.169], [7.726, 0.898, 5.477], [8.798, 3.451, 9.56], [2.402, 4.597, 11.446], [0.268, 4.088, 5.433], [0.856, 7.983, 5.534], [8.338, 4.909, 23.854], [1.35, 6.814, 19.232], [1.793, 3.156, 23.478], [6.438, 7.042, 18.982], [8.335, 1.41, 23.85], [0.322, 10.158, 22.093], [9.708, 8.407, 22.379], [4.799, 3.083, 18.056], [4.363, 1.392, 20.354], [0.32, 3.159, 22.091], [3.279, 6.542, 19.596], [5.564, 1.934, 15.646], [9.576, 4.964, 20.238], [3.045, 10.164, 21.895], [6.532, 4.708, 16.044], [1.794, 10.157, 23.48], [1.794, 6.656, 23.474], [7.045, 6.657, 23.482], [9.403, 1.306, 20.341], [3.623, 3.156, 19.682], [4.46, 8.409, 22.377], [3.01, 10.421, 19.748], [3.088, 8.409, 23.846], [5.56, 8.773, 18.53], [8.174, 6.486, 19.666], [3.839, 9.974, 17.926], [7.041, 3.157, 23.479], [9.744, 10.177, 18.043], [6.652, 3.038, 17.216], [8.731, 3.099, 19.679], [0.645, 1.408, 23.906], [4.743, 5.19, 14.024], [3.088, 4.907, 23.845], [9.708, 1.407, 22.379], [3.304, 6.318, 13.32], [5.897, 8.411, 23.907], [5.57, 3.156, 22.089], [1.204, 8.589, 16.756], [6.375, 10.037, 19.711], [2.384, 1.682, 18.81], [3.07, 8.748, 16.388], [3.047, 6.659, 21.891], [4.397, 4.985, 20.295], [5.572, 6.659, 22.092], [4.455, 1.407, 22.379], [0.647, 4.91, 23.904], [9.916, 0.511, 14.351], [8.296, 10.158, 21.896], [7.043, 10.158, 23.479], [9.706, 4.908, 22.379], [8.338, 8.407, 23.852], [8.304, 10.32, 19.504], [0.647, 8.405, 23.905], [0.53, 5.018, 18.427], [0.188, 8.445, 18.471], [1.362, 9.445, 19.656], [3.952, 7.192, 17.726], [7.418, 9.879, 14.873], [7.744, 1.735, 18.395], [8.295, 6.658, 21.896], [0.322, 6.657, 22.085], [5.896, 4.907, 23.904], [10.246, 3.14, 18.441], [2.452, 4.572, 18.747], [4.459, 4.907, 22.375], [5.894, 1.407, 23.905], [3.041, 3.153, 21.892], [3.087, 1.409, 23.854], [7.546, 4.42, 18.622], [8.292, 3.161, 21.895], [0.361, 5.024, 16.547], [5.574, 10.158, 22.086], [5.446, 8.804, 16.141], [3.274, 10.389, 15.229], [5.275, 6.383, 15.966], [9.109, 8.373, 20.042], [9.417, 6.634, 18.089], [5.335, 0.098, 14.532], [7.43, 9.246, 17.568], [1.395, 2.121, 15.313], [8.316, 3.034, 15.833], [9.919, 1.507, 16.549], [8.814, 5.458, 16.113], [7.036, 9.066, 12.014], [3.204, 1.898, 16.618], [8.383, 0.083, 12.807], [1.022, 1.283, 13.259], [6.893, 3.653, 13.815], [1.368, 6.044, 13.588], [3.48, 7.371, 14.955], [9.166, 5.654, 13.992], [4.125, 8.422, 20.139]]}, "structure_after_r2SCAN": {"cell_angstrom": [10.5, 10.5, 29.0], "elements": "O O O Si O O Si Si O O O O O O Si O O Si Si O O O Si O O Si Si Si Si O O O Si Si O O O O O O O O O Si O Si O O O O O O Si Si Si O Si O Si O Si O O Si O Si Si O O O O O O O Hf O O O Hf O O O Hf O O O O Hf Hf Hf O Hf Hf Hf O Hf Hf O Hf O Hf Hf O O O Hf Hf O O O O O Hf O O O Hf O O O Hf Hf O Hf O Hf Hf O O O O O O O O O Hf O O O O O O O O O Dy O O Dy O O O Nd Dy O Nd Dy Nd Nd O O O O", "tags": "00101011101100111000011000001111010101111000110011001100011111110000110021212221121112122211212111211121221221111212221222212111111222112222121211111111111111111111", "positions_angstrom": [[1.993, 1.491, 8.688], [4.124, 2.274, 7.291], [1.934, 9.081, 12.159], [9.264, 4.665, 5.766], [4.834, 5.33, 10.808], [5.684, 2.677, 5.259], [4.89, 9.947, 9.299], [3.812, 4.098, 10.894], [8.576, 8.971, 9.891], [8.797, 4.752, 7.321], [7.127, 6.798, 10.608], [0.947, 5.63, 9.359], [2.145, 7.383, 7.751], [10.11, 0.345, 8.443], [6.49, 5.318, 10.5], [10.064, 7.822, 12.328], [3.576, 3.538, 9.441], [0.971, 0.713, 7.68], [4.201, 2.12, 5.685], [4.209, 0.537, 5.323], [8.827, 8.846, 5.776], [4.06, 0.137, 12.246], [8.698, 10.365, 9.056], [0.707, 1.694, 6.397], [6.186, 9.282, 5.756], [2.077, 8.446, 6.518], [9.853, 7.606, 6.086], [4.667, 9.713, 6.144], [5.041, 1.34, 11.563], [4.168, 7.868, 12.092], [8.954, 2.367, 12.275], [7.048, 4.349, 11.608], [0.854, 7.152, 8.715], [9.297, 2.48, 10.716], [7.365, 2.613, 7.39], [4.263, 2.774, 11.762], [4.688, 10.034, 7.732], [3.496, 9.472, 10.007], [10.243, 5.303, 11.615], [0.794, 8.208, 9.958], [10.388, 10.33, 11.622], [10.065, 7.369, 7.712], [2.804, 2.816, 5.112], [7.881, 3.848, 8.308], [5.253, 0.9, 10.025], [7.11, 8.932, 15.896], [1.689, 9.894, 7.123], [1.978, 3.761, 7.389], [0.431, 3.037, 10.6], [6.674, 4.732, 8.967], [3.549, 8.567, 5.843], [7.71, 10.076, 7.779], [3.452, 9.19, 11.592], [0.834, 4.641, 10.672], [2.926, 2.761, 8.258], [8.186, 3.61, 5.093], [1.425, 3.113, 6.004], [5.994, 8.861, 9.634], [10.262, 6.281, 12.92], [7.307, 7.368, 15.606], [7.195, 8.412, 10.642], [8.498, 1.069, 10.154], [6.255, 1.392, 12.629], [0.434, 8.838, 11.422], [9.304, 6.249, 5.35], [7.235, 2.443, 5.768], [7.643, 9.903, 6.169], [7.726, 0.898, 5.477], [8.789, 3.464, 9.549], [2.379, 4.706, 11.42], [0.268, 4.088, 5.433], [0.856, 7.983, 5.534], [8.258, 5.21, 23.591], [1.242, 7.113, 18.984], [1.714, 3.457, 23.215], [6.336, 7.255, 18.781], [8.256, 1.711, 23.587], [0.242, 10.458, 21.83], [9.629, 8.707, 22.116], [4.694, 3.364, 17.753], [4.295, 1.688, 20.089], [0.24, 3.459, 21.828], [3.155, 6.802, 19.393], [5.511, 2.006, 15.431], [9.446, 5.26, 19.971], [2.965, 10.465, 21.632], [6.454, 4.811, 15.732], [1.715, 10.458, 23.217], [1.715, 6.957, 23.211], [6.965, 6.958, 23.219], [9.318, 1.598, 20.083], [3.542, 3.439, 19.419], [4.381, 8.71, 22.114], [2.95, 10.685, 19.506], [3.009, 8.71, 23.583], [5.49, 8.993, 18.304], [8.121, 6.825, 19.425], [3.751, 10.218, 17.64], [6.961, 3.457, 23.216], [9.697, 10.491, 17.79], [6.576, 3.208, 16.979], [8.631, 3.372, 19.432], [0.566, 1.709, 23.643], [4.599, 5.239, 13.882], [3.009, 5.207, 23.582], [9.628, 1.708, 22.116], [3.242, 6.416, 13.163], [5.818, 8.712, 23.644], [5.491, 3.457, 21.826], [1.12, 8.767, 16.469], [6.28, 10.32, 19.422], [2.324, 1.938, 18.558], [2.992, 8.85, 16.188], [2.967, 6.96, 21.628], [4.332, 5.26, 20.034], [5.493, 6.96, 21.829], [4.376, 1.707, 22.116], [0.568, 5.211, 23.641], [9.965, 0.472, 14.401], [8.216, 10.458, 21.632], [6.964, 10.458, 23.216], [9.627, 5.208, 22.116], [8.259, 8.708, 23.589], [8.221, 10.611, 19.24], [0.568, 8.705, 23.642], [0.422, 5.304, 18.201], [0.096, 8.733, 18.192], [1.306, 9.726, 19.352], [3.851, 7.402, 17.514], [7.4, 9.998, 14.732], [7.66, 1.952, 18.166], [8.215, 6.958, 21.633], [0.243, 6.958, 21.822], [5.816, 5.208, 23.64], [10.166, 3.413, 18.237], [2.322, 4.871, 18.61], [4.38, 5.208, 22.112], [5.815, 1.708, 23.642], [2.962, 3.454, 21.629], [3.007, 1.71, 23.592], [7.477, 4.632, 18.262], [8.213, 3.462, 21.632], [0.272, 5.232, 16.327], [5.495, 10.459, 21.823], [5.407, 8.977, 15.987], [3.171, 10.48, 14.909], [5.197, 6.498, 15.797], [9.058, 8.667, 19.787], [9.335, 6.912, 17.825], [5.341, 0.153, 14.337], [7.434, 9.372, 17.402], [1.462, 2.226, 15.265], [8.247, 3.163, 15.592], [9.946, 1.826, 16.362], [8.692, 5.593, 15.928], [7.083, 9.151, 12.038], [3.292, 1.907, 16.478], [8.492, 0.196, 12.781], [1.361, 0.83, 13.519], [6.826, 3.632, 13.676], [1.292, 6.238, 13.452], [3.451, 7.505, 14.775], [9.06, 5.821, 13.853], [4.046, 8.702, 19.883]]}, "notes_on_the_results": {"known_limit": "Where our DFT code holds a lanthanide's 4f shell in the core, it uses pslibrary's PAW files with an added f projector. That projector was set by agreement with VASP, so a repeat in VASP isn't wholly independent. "}, "run_times": ["melt and quench of 2 cells with the learned potential PET-MAD, 64 runs (164 atoms): 3,372 to 6,911 s each on 4 vCPUs (AMD EPYC).", "r²SCAN relaxation in our DFT code, 128 runs (164 atoms): 130 to 1,704 s each on 16 vCPUs (AMD EPYC, Intel Xeon).", "HSE06 single point in our DFT code, 4 runs (164 atoms): 450 to 790 s each on 16 vCPUs (AMD EPYC)."]}